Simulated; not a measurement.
{"formula": "Ca2YMoO6", "space_group": "P2_1/c", "property": "infrared spectrum", "method": {"name": "r²SCAN+U (U = 2.7 eV on Mo), from the harmonic vibrations at Γ and the Born charges, with those charges from Berry phases, and with the electronic permittivity in HSE06", "program": "dft", "known_error": "In our tests of r²SCAN on 200 measured infrared and Raman lines of 41 crystals, half of the frequencies were within 1.6% and nine in ten within 7%, soft ones worst, but no intensity was compared with a measurement; none of those tests was on a magnet."}, "notes": ["In our tests HSE06's electronic permittivity was 5% below the measured one in MnO, and 7 to 25% below PBEsol+U's in four oxides.", "By symmetry, the optical modes are 12Ag + 12Bg, seen in Raman spectra alone; and 17Au + 16Bu, seen in infrared spectra alone.", "Only a few kinds of bond are examined in naming a mode's motion, so it may also stretch others.", "The lines are at their harmonic, transverse frequencies. Stability away from Γ wasn't calculated. Intensities are areas, averaged over directions and for a mole of the formula as it's written. A relative one has the largest as 100, and is null where symmetry forbids the line. Brackets give the direction of the field that is absorbed. Only the main shares of the kinetic energy are given.", "The remaining notes are on the crystal's structure and ground state.", "The gap in r²SCAN+U may be too narrow, but a U on Mo or W can also open a gap in a crystal that is really a metal.", "r²SCAN+U can choose the wrong magnetic order, or give one to a crystal that really has none.", "A U can give moments to a compound with one d electron that really has none, as it does the metal SrVO₃, and VO₂, whose ions really pair."], "caution": "The crystal's structure or ground state is in some doubt; see the notes after the results.", "structure": {"cell": {"a": 5.547, "b": 5.792, "c": 9.839, "beta": 125.08}, "sites": [["Ca", "4e", 0.2385, 0.0566, 0.7499], ["Y", "2a", 0, 0, 0], ["Mo", "2d", 0.5, 0, 0.5], ["O", "4e", 0.1656, 0.1762, 0.4492], ["O", "4e", 0.2564, 0.7099, 0.4354], ["O", "4e", 0.377, 0.0494, 0.2652]], "relaxed_in": "r²SCAN+U (U = 2.7 eV on Mo)", "starting_structure": "a calculated one from the Alexandria database"}, "values": {"infrared_active_lines": 33, "strongest_line_cm-1": 545, "its_intensity_km_per_mol": 1270, "total_intensity_km_per_mol": 12136, "highest_polar_longitudinal_frequency_cm-1": 753, "lines": [{"frequency_cm-1": 86, "symmetry": "Bu (⊥ b)", "relative_intensity": 29, "raman_active": false, "kinetic_energy": "O 56%, Ca 21%"}, {"frequency_cm-1": 102, "symmetry": "Au (∥ b)", "relative_intensity": 0, "raman_active": false, "kinetic_energy": "O 41%, Mo 24%, Y 23%"}, {"frequency_cm-1": 115, "symmetry": "Au (∥ b)", "relative_intensity": 7, "raman_active": false, "kinetic_energy": "Y 39%, Ca 31%, Mo 16%"}, {"frequency_cm-1": 126, "symmetry": "Bu (⊥ b)", "relative_intensity": 17, "raman_active": false, "kinetic_energy": "Ca 43%, Y 24%, O 20%"}, {"frequency_cm-1": 133, "symmetry": "Ag", "relative_intensity": null, "raman_active": true, "kinetic_energy": "O 62%, Ca 38%", "motion": "turns MoO₆ groups"}, {"frequency_cm-1": 136, "symmetry": "Bu (⊥ b)", "relative_intensity": 12, "raman_active": false, "kinetic_energy": "Y 33%, Mo 33%, Ca 25%"}, {"frequency_cm-1": 138, "symmetry": "Au (∥ b)", "relative_intensity": 6, "raman_active": false, "kinetic_energy": "Mo 40%, Y 24%, O 21%"}, {"frequency_cm-1": 141, "symmetry": "Ag", "relative_intensity": null, "raman_active": true, "kinetic_energy": "Ca 60%, O 40%"}, {"frequency_cm-1": 149, "symmetry": "Bg", "relative_intensity": null, "raman_active": true, "kinetic_energy": "O 71%, Ca 29%", "motion": "turns MoO₆ groups"}, {"frequency_cm-1": 165, "symmetry": "Au (∥ b)", "relative_intensity": 2, "raman_active": false, "kinetic_energy": "Ca 62%, Y 25%"}, {"frequency_cm-1": 177, "symmetry": "Au (∥ b)", "relative_intensity": 0, "raman_active": false, "kinetic_energy": "O 51%, Y 20%, Ca 19%"}, {"frequency_cm-1": 177, "symmetry": "Bu (⊥ b)", "relative_intensity": 42, "raman_active": false, "kinetic_energy": "O 51%, Ca 38%"}, {"frequency_cm-1": 183, "symmetry": "Bg", "relative_intensity": null, "raman_active": true, "kinetic_energy": "Ca 81%, O 19%"}, {"frequency_cm-1": 187, "symmetry": "Ag", "relative_intensity": null, "raman_active": true, "kinetic_energy": "Ca 84%, O 16%"}, {"frequency_cm-1": 192, "symmetry": "Au (∥ b)", "relative_intensity": 25, "raman_active": false, "kinetic_energy": "O 42%, Y 23%, Mo 19%"}, {"frequency_cm-1": 210, "symmetry": "Bu (⊥ b)", "relative_intensity": 56, "raman_active": false, "kinetic_energy": "Y 52%, O 21%"}, {"frequency_cm-1": 212, "symmetry": "Bg", "relative_intensity": null, "raman_active": true, "kinetic_energy": "Ca 55%, O 45%"}, {"frequency_cm-1": 213, "symmetry": "Au (∥ b)", "relative_intensity": 6, "raman_active": false, "kinetic_energy": "Ca 45%, Y 37%"}, {"frequency_cm-1": 219, "symmetry": "Bg", "relative_intensity": null, "raman_active": true, "kinetic_energy": "Ca 50%, O 50%"}, {"frequency_cm-1": 221, "symmetry": "Bu (⊥ b)", "relative_intensity": 48, "raman_active": false, "kinetic_energy": "Y 60%, O 21%, Mo 15%"}, {"frequency_cm-1": 241, "symmetry": "Au (∥ b)", "relative_intensity": 31, "raman_active": false, "kinetic_energy": "Y 30%, O 27%, Mo 25%"}, {"frequency_cm-1": 256, "symmetry": "Bg", "relative_intensity": null, "raman_active": true, "kinetic_energy": "Ca 51%, O 49%"}, {"frequency_cm-1": 256, "symmetry": "Ag", "relative_intensity": null, "raman_active": true, "kinetic_energy": "Ca 71%, O 29%"}, {"frequency_cm-1": 258, "symmetry": "Au (∥ b)", "relative_intensity": 10, "raman_active": false, "kinetic_energy": "O 75%, Mo 19%", "motion": "bends MoO₆ groups"}, {"frequency_cm-1": 264, "symmetry": "Bu (⊥ b)", "relative_intensity": 1, "raman_active": false, "kinetic_energy": "Ca 42%, O 23%, Mo 18%"}, {"frequency_cm-1": 265, "symmetry": "Ag", "relative_intensity": null, "raman_active": true, "kinetic_energy": "O 71%, Ca 29%", "motion": "turns MoO₆ groups"}, {"frequency_cm-1": 286, "symmetry": "Bu (⊥ b)", "relative_intensity": 9, "raman_active": false, "kinetic_energy": "O 38%, Mo 30%, Ca 24%"}, {"frequency_cm-1": 292, "symmetry": "Ag", "relative_intensity": null, "raman_active": true, "kinetic_energy": "O 89%"}, {"frequency_cm-1": 294, "symmetry": "Au (∥ b)", "relative_intensity": 27, "raman_active": false, "kinetic_energy": "O 47%, Ca 32%"}, {"frequency_cm-1": 296, "symmetry": "Bu (⊥ b)", "relative_intensity": 9, "raman_active": false, "kinetic_energy": "O 68%, Ca 25%", "motion": "bends MoO₆ groups"}, {"frequency_cm-1": 305, "symmetry": "Bg", "relative_intensity": null, "raman_active": true, "kinetic_energy": "O 81%, Ca 19%", "motion": "turns MoO₆ groups"}, {"frequency_cm-1": 332, "symmetry": "Au (∥ b)", "relative_intensity": 45, "raman_active": false, "kinetic_energy": "O 78%", "motion": "bends MoO₆ groups"}, {"frequency_cm-1": 342, "symmetry": "Au (∥ b)", "relative_intensity": 42, "raman_active": false, "kinetic_energy": "O 43%, Mo 40%", "motion": "bends MoO₆ groups"}, {"frequency_cm-1": 343, "symmetry": "Bu (⊥ b)", "relative_intensity": 55, "raman_active": false, "kinetic_energy": "Mo 41%, O 40%"}, {"frequency_cm-1": 359, "symmetry": "Ag", "relative_intensity": null, "raman_active": true, "kinetic_energy": "O 94%", "motion": "turns MoO₆ groups"}, {"frequency_cm-1": 364, "symmetry": "Bg", "relative_intensity": null, "raman_active": true, "kinetic_energy": "O 93%", "motion": "bends MoO₆ groups"}, {"frequency_cm-1": 365, "symmetry": "Bu (⊥ b)", "relative_intensity": 68, "raman_active": false, "kinetic_energy": "O 58%, Mo 26%", "motion": "bends MoO₆ groups"}, {"frequency_cm-1": 381, "symmetry": "Bu (⊥ b)", "relative_intensity": 60, "raman_active": false, "kinetic_energy": "O 78%", "motion": "bends MoO₆ groups"}, {"frequency_cm-1": 409, "symmetry": "Ag", "relative_intensity": null, "raman_active": true, "kinetic_energy": "O 100%", "motion": "bends MoO₆ groups"}, {"frequency_cm-1": 412, "symmetry": "Ag", "relative_intensity": null, "raman_active": true, "kinetic_energy": "O 100%", "motion": "bends MoO₆ groups"}, {"frequency_cm-1": 412, "symmetry": "Au (∥ b)", "relative_intensity": 8, "raman_active": false, "kinetic_energy": "O 63%, Mo 21%", "motion": "bends MoO₆ groups"}, {"frequency_cm-1": 418, "symmetry": "Bg", "relative_intensity": null, "raman_active": true, "kinetic_energy": "O 96%", "motion": "bends MoO₆ groups"}, {"frequency_cm-1": 422, "symmetry": "Bu (⊥ b)", "relative_intensity": 2, "raman_active": false, "kinetic_energy": "O 81%", "motion": "bends MoO₆ groups"}, {"frequency_cm-1": 442, "symmetry": "Au (∥ b)", "relative_intensity": 6, "raman_active": false, "kinetic_energy": "O 89%", "motion": "bends MoO₆ groups"}, {"frequency_cm-1": 449, "symmetry": "Bg", "relative_intensity": null, "raman_active": true, "kinetic_energy": "O 99%", "motion": "bends MoO₆ groups"}, {"frequency_cm-1": 480, "symmetry": "Bu (⊥ b)", "relative_intensity": 62, "raman_active": false, "kinetic_energy": "O 96%", "motion": "stretches Mo–O antisymmetrically"}, {"frequency_cm-1": 490, "symmetry": "Au (∥ b)", "relative_intensity": 68, "raman_active": false, "kinetic_energy": "O 95%", "motion": "stretches Mo–O antisymmetrically"}, {"frequency_cm-1": 497, "symmetry": "Bu (⊥ b)", "relative_intensity": 56, "raman_active": false, "kinetic_energy": "O 96%", "motion": "stretches Mo–O antisymmetrically"}, {"frequency_cm-1": 506, "symmetry": "Au (∥ b)", "relative_intensity": 30, "raman_active": false, "kinetic_energy": "O 82%, Mo 15%", "motion": "stretches Mo–O antisymmetrically"}, {"frequency_cm-1": 540, "symmetry": "Ag", "relative_intensity": null, "raman_active": true, "kinetic_energy": "O 100%", "motion": "stretches Mo–O antisymmetrically"}, {"frequency_cm-1": 545, "symmetry": "Bu (⊥ b)", "relative_intensity": 100, "raman_active": false, "kinetic_energy": "O 89%", "motion": "stretches Mo–O antisymmetrically"}, {"frequency_cm-1": 552, "symmetry": "Bg", "relative_intensity": null, "raman_active": true, "kinetic_energy": "O 99%", "motion": "stretches Mo–O antisymmetrically"}, {"frequency_cm-1": 554, "symmetry": "Au (∥ b)", "relative_intensity": 14, "raman_active": false, "kinetic_energy": "O 86%", "motion": "stretches Mo–O antisymmetrically"}, {"frequency_cm-1": 556, "symmetry": "Ag", "relative_intensity": null, "raman_active": true, "kinetic_energy": "O 100%", "motion": "stretches Mo–O antisymmetrically"}, {"frequency_cm-1": 665, "symmetry": "Bg", "relative_intensity": null, "raman_active": true, "kinetic_energy": "O 97%", "motion": "stretches Mo–O antisymmetrically"}, {"frequency_cm-1": 754, "symmetry": "Bg", "relative_intensity": null, "raman_active": true, "kinetic_energy": "O 100%", "motion": "stretches Mo–O symmetrically"}, {"frequency_cm-1": 766, "symmetry": "Ag", "relative_intensity": null, "raman_active": true, "kinetic_energy": "O 100%", "motion": "stretches Mo–O symmetrically"}]}, "ground_state": {"method": "r²SCAN+U", "program": "dft", "energy_above_hull_meV_per_atom": 30, "magnetic_order": "ferromagnetic", "kind_of_order_is_decided_in_this_method": false}, "notes_on_the_results": {"notes": ["The Born charges, as means over directions and each element's atoms, are 2.41 for Ca, 4.55 for Y, 6.45 for Mo and −2.64 for O. A line's dipole needn't follow from the mean Born charges, since their principal values run from −4.60 to −1.58 for O.", "The remaining notes are on the crystal's structure and ground state.", "The magnetic order is undecided, since the lowest states are too close to rank with confidence.", "The gap depends on the order: in r²SCAN+U and on the same k-points, another state, with opposed spins and no net moment, has a gap that is 0.39 eV wider."]}, "run_times": {"this_property": ["r²SCAN+U finite-difference Γ-point phonons with their ground state (20 atoms, 96 k-points, spin-polarised): 18 min on 16 vCPUs (Intel Xeon).", "r²SCAN+U single point with Berry-phase polarisation, 31 runs (20 atoms, 245 k-points, spin-polarised): 42 s to 3.0 min each on 16 vCPUs, summing to 58 min.", "HSE06 single point (20 atoms, 36 k-points, spin-polarised): 7.3 min on 16 vCPUs (Intel Xeon).", "HSE06 DFPT permittivity and Born charges with their ground state (20 atoms, 36 k-points, further k-points of its own for the field's response, spin-polarised): 6.8 min on 32 vCPUs (Intel Xeon).", "Together these used 26 vCPU-hours."]}}